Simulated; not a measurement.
{"material": "amorphous SiO₂/largely crystalline HfO₂ with an oxide layer of 75% La and 25% Li", "family": "dipole layers between amorphous silica and largely crystalline hafnia", "design": {"dopant": "La", "codopant": "Li", "share": 25}, "added_cations_1e14_per_cm2": {"La": 5.44, "Li": 1.81}, "method": "Learned potentials made this structure. NEP89 quenched the two films, and PET-MAD relaxed them, and then, with every mass set to 25 u, melted the middle of the stack at 5000 K, held it at 3200 K for 4.5 ps, cooled it to 1400 K in 9 ps and then to 100 K, and relaxed it. r²SCAN at 500 eV (PAW, Γ point, dipole correction) then relaxed it for up to 12 steps, towards 0.12 eV/Å. Atoms tagged 0 stayed where the potentials put them, and those tagged 2 moved as one body. The undoped stacks' and crystalline oxides' values were calculated beforehand in the DFT code, with the same PAW files. A threshold shift is the vacuum step of a blank, which is the same stack with a layer of HfO₂, less this stack's.", "check_against_measurements": "This method missed its check: for six elements, differences between mean shifts were 0.32 V off, where 0.25 was allowed and predicting no change gives 0.44. That supports a large change's direction, and not its size. The other quantities are unchecked. No measured shift was compared for Li.", "limits": "There is no silicon channel, gate metal or fixed charge, and the layer was put at the interface by hand. The potentials have no explicit long-range electrostatics. PET-MAD's energies favour large dipoles more than r²SCAN's do, so it probably exaggerates differences between layers. The slab's free faces can set its gap. The melt's height is fixed by an assumed volume for each oxide, which the added thickness mostly repeats.", "note": "This is one small glass. Its step scatters from glass to glass by 0.6 to 1.2 V, depending on the layer, so only the mean of many is a prediction. A state's shares are as the DFT code divides it among the atoms, and another division would give other shares.", "zero_of_the_shifts": "The blank only adds HfO₂ to HfO₂, which should shift nothing, yet its vacuum step lies 0.26 ± 0.05 V from that of the stack with no layer, for an unknown cause. So the zero of these shifts is unsure by about that much, and those from the blank were mostly more negative than the measured ones.", "threshold_shift_of_all_cells_V": {"mean": -0.738, "standard_error": 0.068, "cells": 127, "mean_from_the_stack_with_no_layer": -0.471}, "r2SCAN": {"vacuum_step_hafnia_less_silica_eV": -1.038, "slab_gap_eV": 3.598, "highest_filled_state_shares": {"Si": 0.03, "O": 0.94, "Hf": 0.0, "La": 0.01, "Li": 0.02}, "lowest_empty_state_shares": {"Si": 0.0, "O": 0.4, "Hf": 0.59, "La": 0.01, "Li": 0.0}, "threshold_shift_V": -0.827, "largest_force_left_eV_per_angstrom": 0.084, "dopants": {"La": {"effective_coordination_number": 5.54, "oxygen_bond_angstrom": 2.449, "share_of_its_oxygens_on_Si": 0.71, "share_of_its_oxygens_on_Hf": 0.33}, "Li": {"effective_coordination_number": 1.9, "oxygen_bond_angstrom": 1.874, "share_of_its_oxygens_on_Si": 1.0, "share_of_its_oxygens_on_Hf": 0.25}}, "Si_O_Si_bridges": 39, "oxygens_on_one_Si": 18, "O_O_bonds": 0}, "structure_from_the_learned_potentials": {"cell_angstrom": [10.5, 10.5, 29.0], "elements": "Si O O O O Si O Si O O O O O O O O Si O O O O Si Si O Si Si Si Si O O O O O O O O O Si O O O Si Si O O O Si O Si Si Si Si O O Si O O O O O O O Si Si O O Si Si O Si O O O O O O O Hf O O O O O O Hf Hf Hf Hf Hf Hf Hf O O Hf Hf Hf Hf Hf Hf Hf Hf Hf Hf O O O O O Hf O O O Hf O O Hf O O O O O O O O O O O O O Hf O O Hf O O O O O Hf O O O O O O O La La La O O O O Li La O La O O La O Li", "tags": "000001100110010111111111100010001000000110111110011101001001010011111110221112121112121112222121111112212212211121221112221222122211222211122112111111111111111111", "positions_angstrom": [[9.438, 1.567, 7.321], [3.667, 6.087, 7.481], [10.252, 8.343, 5.701], [7.912, 2.169, 7.474], [0.241, 3.894, 8.602], [2.547, 4.958, 11.141], [8.123, 0.324, 14.679], [0.986, 3.529, 7.229], [6.335, 0.138, 7.236], [3.727, 1.787, 13.75], [6.589, 10.193, 10.442], [3.45, 8.221, 9.004], [4.907, 9.695, 5.344], [3.288, 7.778, 13.763], [9.073, 8.654, 8.2], [3.372, 10.176, 12.028], [0.876, 1.523, 17.317], [7.706, 2.083, 10.879], [1.006, 5.375, 10.652], [7.672, 9.266, 12.641], [10.116, 0.085, 11.136], [4.983, 6.561, 11.063], [0.148, 1.196, 12.251], [0.192, 8.098, 10.336], [10.224, 4.981, 9.717], [6.342, 1.71, 7.591], [2.511, 9.424, 8.414], [1.383, 8.343, 5.904], [6.21, 2.815, 15.439], [2.467, 2.821, 7.351], [5.47, 8.047, 7.284], [5.261, 2.635, 6.775], [9.622, 2.408, 12.631], [9.355, 0.16, 6.541], [1.267, 4.969, 6.555], [10.402, 2.577, 6.465], [9.43, 6.233, 8.941], [3.481, 10.419, 5.756], [10.253, 1.352, 8.715], [1.809, 10.321, 9.542], [5.351, 6.512, 9.467], [2.72, 5.62, 6.234], [7.014, 9.868, 14.014], [9.138, 4.255, 10.714], [5.79, 1.848, 9.131], [5.615, 5.472, 11.997], [4.344, 0.674, 12.77], [7.583, 8.795, 5.956], [6.082, 9.27, 6.42], [6.357, 1.278, 10.565], [6.982, 8.823, 11.249], [9.369, 7.762, 9.526], [2.229, 6.995, 5.47], [1.136, 1.878, 11.05], [9.071, 9.065, 6.612], [2.196, 9.582, 5.185], [3.706, 4.035, 15.38], [1.453, 8.596, 7.51], [3.56, 4.339, 5.568], [3.314, 6.519, 11.188], [3.37, 10.364, 7.396], [7.997, 7.921, 10.41], [4.518, 7.212, 8.293], [3.714, 2.834, 6.254], [0.771, 0.667, 13.594], [2.097, 6.334, 15.654], [2.152, 7.812, 14.863], [8.46, 3.233, 11.76], [5.583, 0.011, 13.609], [0.561, 0.783, 9.966], [5.179, 1.648, 11.633], [3.457, 1.497, 5.325], [0.305, 9.844, 21.788], [3.809, 2.07, 21.996], [10.192, 1.504, 16.206], [5.537, 6.36, 15.947], [5.594, 9.121, 20.156], [7.308, 0.598, 23.377], [5.461, 2.218, 20.275], [7.303, 9.844, 21.79], [7.126, 3.779, 18.553], [3.408, 6.97, 18.145], [8.086, 9.168, 17.282], [5.555, 7.005, 23.808], [7.232, 5.437, 19.66], [3.807, 0.596, 23.375], [0.565, 0.296, 19.896], [7.484, 9.412, 19.222], [2.497, 8.77, 17.954], [2.056, 8.435, 22.272], [9.056, 3.188, 22.292], [9.054, 4.562, 23.761], [2.057, 1.748, 23.812], [0.092, 5.86, 16.147], [5.556, 8.435, 22.272], [0.078, 7.252, 19.427], [3.457, 5.212, 19.764], [7.395, 2.081, 19.616], [7.161, 7.457, 16.551], [3.851, 5.644, 16.577], [4.437, 0.352, 19.962], [7.305, 5.854, 23.387], [3.805, 5.855, 23.386], [3.971, 4.289, 18.048], [9.055, 7.004, 23.807], [5.554, 9.809, 23.739], [8.764, 6.603, 15.92], [2.054, 4.562, 23.761], [5.557, 3.187, 22.293], [7.117, 7.14, 18.555], [9.064, 3.173, 20.269], [2.175, 3.584, 20.208], [0.305, 5.854, 23.385], [6.375, 0.617, 18.609], [3.804, 4.595, 21.807], [0.307, 0.598, 23.375], [0.882, 10.404, 17.832], [2.393, 0.799, 20.145], [1.531, 8.772, 19.857], [0.305, 4.596, 21.806], [5.556, 4.563, 23.761], [7.306, 4.597, 21.806], [3.822, 10.228, 18.171], [0.306, 2.073, 21.997], [9.059, 9.807, 23.74], [2.055, 7.004, 23.806], [6.633, 8.596, 14.932], [3.806, 7.318, 21.991], [0.305, 7.318, 21.989], [9.056, 8.434, 22.273], [8.794, 0.521, 19.617], [2.231, 2.006, 16.621], [2.058, 3.187, 22.292], [9.057, 1.747, 23.814], [7.306, 7.318, 21.989], [7.308, 2.072, 21.998], [0.312, 4.773, 17.715], [5.356, 5.683, 20.119], [0.298, 4.128, 19.61], [5.559, 1.747, 23.815], [2.057, 9.81, 23.741], [1.559, 5.99, 19.863], [9.133, 8.495, 20.152], [3.801, 9.843, 21.787], [5.582, 8.025, 11.581], [0.431, 2.161, 18.742], [5.124, 3.803, 13.408], [8.416, 2.747, 15.062], [4.609, 2.241, 16.859], [0.436, 7.676, 17.514], [7.545, 3.7, 12.979], [9.306, 5.737, 19.757], [0.659, 8.005, 14.247], [3.926, 2.58, 9.581], [9.99, 9.638, 15.751], [2.584, 4.41, 12.673], [1.87, 8.454, 11.855], [10.352, 4.304, 14.974], [2.364, 8.971, 15.975], [1.745, 3.002, 14.36], [3.358, 4.093, 10.128], [5.131, 7.797, 13.94]]}, "structure_after_r2SCAN": {"cell_angstrom": [10.5, 10.5, 29.0], "elements": "Si O O O O Si O Si O O O O O O O O Si O O O O Si Si O Si Si Si Si O O O O O O O O O Si O O O Si Si O O O Si O Si Si Si Si O O Si O O O O O O O Si Si O O Si Si O Si O O O O O O O Hf O O O O O O Hf Hf Hf Hf Hf Hf Hf O O Hf Hf Hf Hf Hf Hf Hf Hf Hf Hf O O O O O Hf O O O Hf O O Hf O O O O O O O O O O O O O Hf O O Hf O O O O O Hf O O O O O O O La La La O O O O Li La O La O O La O Li", "tags": "000001100110010111111111100010001000000110111110011101001001010011111110221112121112121112222121111112212212211121221112221222122211222211122112111111111111111111", "positions_angstrom": [[9.438, 1.567, 7.321], [3.667, 6.087, 7.481], [10.252, 8.343, 5.701], [7.912, 2.169, 7.474], [0.241, 3.894, 8.602], [2.522, 5.018, 11.158], [8.093, 0.464, 14.583], [0.986, 3.529, 7.229], [6.335, 0.138, 7.236], [3.661, 1.886, 13.671], [6.563, 10.221, 10.387], [3.45, 8.221, 9.004], [4.907, 9.695, 5.344], [3.172, 7.908, 13.758], [9.073, 8.654, 8.2], [3.314, 10.256, 11.976], [0.829, 1.744, 17.307], [7.707, 2.064, 10.88], [0.984, 5.392, 10.645], [7.641, 9.329, 12.593], [10.129, 0.105, 11.154], [4.925, 6.644, 11.079], [0.156, 1.243, 12.247], [0.129, 8.11, 10.356], [10.218, 4.985, 9.706], [6.342, 1.71, 7.591], [2.511, 9.424, 8.414], [1.383, 8.343, 5.904], [6.195, 2.962, 15.449], [2.467, 2.821, 7.351], [5.47, 8.047, 7.284], [5.261, 2.635, 6.775], [9.629, 2.461, 12.611], [9.355, 0.16, 6.541], [1.267, 4.969, 6.555], [10.402, 2.577, 6.465], [9.43, 6.233, 8.941], [3.481, 10.419, 5.756], [10.253, 1.352, 8.715], [1.792, 10.316, 9.536], [5.327, 6.522, 9.492], [2.72, 5.62, 6.234], [6.982, 9.991, 13.938], [9.115, 4.26, 10.678], [5.79, 1.879, 9.114], [5.544, 5.617, 12.093], [4.283, 0.768, 12.7], [7.583, 8.795, 5.956], [6.082, 9.27, 6.42], [6.342, 1.3, 10.541], [6.944, 8.862, 11.215], [9.326, 7.757, 9.527], [2.229, 6.995, 5.47], [1.137, 1.906, 11.033], [9.071, 9.065, 6.612], [2.196, 9.582, 5.185], [3.69, 4.197, 15.385], [1.453, 8.596, 7.51], [3.56, 4.339, 5.568], [3.258, 6.591, 11.194], [3.37, 10.364, 7.396], [7.939, 7.924, 10.387], [4.518, 7.212, 8.293], [3.714, 2.834, 6.254], [0.76, 0.712, 13.597], [2.041, 6.486, 15.689], [2.066, 7.947, 14.89], [8.45, 3.242, 11.726], [5.561, 0.138, 13.504], [0.562, 0.794, 9.969], [5.114, 1.716, 11.537], [3.457, 1.497, 5.325], [0.162, 10.13, 21.76], [3.666, 2.356, 21.968], [10.22, 1.73, 16.117], [5.433, 6.581, 15.958], [5.465, 9.4, 20.129], [7.165, 0.883, 23.348], [5.324, 2.435, 20.244], [7.161, 10.129, 21.761], [6.954, 4.024, 18.55], [3.302, 7.164, 18.15], [7.992, 9.394, 17.237], [5.413, 7.29, 23.779], [7.091, 5.692, 19.645], [3.664, 0.882, 23.347], [0.421, 0.532, 19.863], [7.352, 9.664, 19.156], [2.394, 8.963, 17.948], [1.913, 8.721, 22.244], [8.914, 3.474, 22.264], [8.912, 4.848, 23.733], [1.915, 2.033, 23.784], [-0.009, 6.064, 16.058], [5.414, 8.72, 22.244], [-0.074, 7.514, 19.384], [3.322, 5.497, 19.732], [7.27, 2.326, 19.609], [7.064, 7.662, 16.532], [3.777, 5.811, 16.573], [4.27, 0.603, 19.952], [7.163, 6.14, 23.358], [3.663, 6.14, 23.358], [3.879, 4.504, 18.074], [8.913, 7.289, 23.779], [5.412, 10.094, 23.711], [8.634, 6.739, 15.946], [1.911, 4.848, 23.733], [5.415, 3.472, 22.265], [6.98, 7.408, 18.548], [8.926, 3.441, 20.238], [2.034, 3.858, 20.182], [0.163, 6.139, 23.357], [6.263, 0.897, 18.52], [3.662, 4.88, 21.779], [0.164, 0.883, 23.347], [0.807, 10.631, 17.804], [2.24, 1.053, 20.144], [1.401, 9.014, 19.839], [0.162, 4.881, 21.778], [5.413, 4.848, 23.732], [7.164, 4.882, 21.778], [3.687, 10.441, 18.175], [0.164, 2.358, 21.968], [8.916, 10.093, 23.712], [1.912, 7.289, 23.777], [6.574, 8.76, 14.891], [3.664, 7.604, 21.962], [0.162, 7.603, 21.96], [8.914, 8.719, 22.244], [8.659, 0.78, 19.572], [2.217, 2.232, 16.687], [1.915, 3.472, 22.264], [8.914, 2.032, 23.786], [7.163, 7.603, 21.961], [7.166, 2.358, 21.97], [0.185, 5.013, 17.662], [5.228, 5.947, 20.118], [0.165, 4.388, 19.56], [5.416, 2.033, 23.786], [1.915, 10.095, 23.712], [1.398, 6.251, 19.821], [9.002, 8.781, 20.12], [3.659, 10.128, 21.759], [5.52, 8.12, 11.55], [0.303, 2.393, 18.7], [5.072, 3.882, 13.422], [8.39, 2.904, 15.001], [4.638, 2.466, 16.964], [0.333, 7.923, 17.476], [7.506, 3.739, 12.91], [9.164, 5.996, 19.712], [0.528, 8.052, 14.354], [3.973, 2.603, 9.757], [9.951, 9.81, 15.758], [2.528, 4.492, 12.694], [1.803, 8.535, 11.852], [10.305, 4.491, 14.914], [2.293, 9.139, 15.96], [1.698, 3.093, 14.413], [3.371, 4.154, 10.17], [5.052, 7.891, 13.93]]}, "run_times": ["melt and quench of 2 cells with the learned potential PET-MAD, 64 runs (162 atoms): 2,010 to 5,324 s each on 4 vCPUs (AMD EPYC, Intel Xeon).", "r²SCAN relaxation, 127 runs (162 atoms): 122 to 1,111 s each on 16 vCPUs (AMD EPYC, Intel Xeon).", "HSE06 single point, 4 runs (162 atoms): 418 to 564 s each on 16 vCPUs (AMD EPYC)."]}